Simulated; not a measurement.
{"formula": "Ba2CuAg", "space_group": "Amm2", "property": "electric field gradients and quadrupole couplings", "method": {"name": "r²SCAN", "program": "dft", "known_error": "In our tests on 74 crystals, 83 quadrupole couplings of various elements lay typically 10% from the measured ones, and within 25% four times in five, though small ones can be far off."}, "notes": ["The gradients are for atoms at rest. Vzz is the tensor's principal value of largest size. A coupling is the size of eQVzz/h, for the isotope's tabulated quadrupole moment Q (Stone, IAEA, INDC(NDS)-0833, 2021). A site's number counts its element's sites in the structure's order."], "caution": "Some of these results are doubtful; see the notes after them.", "values": {"sites": {"Ba1": {"Vzz_1e21_V_per_m2": 4.34, "asymmetry": 0.56, "isotope": "137Ba", "quadrupole_coupling_size_MHz": 24.7, "highest_NQR_line_MHz": 13.0}, "Ba2": {"Vzz_1e21_V_per_m2": 3.12, "asymmetry": 0.74, "isotope": "137Ba", "quadrupole_coupling_size_MHz": 17.8, "highest_NQR_line_MHz": 9.68}, "Cu": {"Vzz_1e21_V_per_m2": 3.04, "asymmetry": 0.76, "Vzz_axis": "along b", "isotope": "63Cu", "quadrupole_coupling_size_MHz": 16.2, "highest_NQR_line_MHz": 8.84}, "Ag": {"Vzz_1e21_V_per_m2": 6.75, "asymmetry": 0.72}}}, "structure": {"cell": {"a": 4.741, "b": 4.653, "c": 12.568}, "sites": [["Ba", "2a", 0, 0, 0], ["Ba", "2b", 0.5, 0, 0.2743], ["Cu", "2a", 0, 0, 0.692], ["Ag", "2b", 0.5, 0, 0.5799]], "relaxed_in": "r²SCAN", "starting_structure": "a calculated one from the Alexandria database"}, "ground_state": {"method": "r²SCAN", "program": "dft", "energy_above_hull_meV_per_atom": 48, "magnetic_order": "none"}, "notes_on_the_results": {"notes": ["By Löwdin's projections, Cu's d orbitals hold 9.81 electrons, and dxy + dx²−y² − (dxz + dyz)/2 − dz² is 0.00, with z along the axis of Vzz. These counts move charge from anions to cations, so they compare only between sites with like neighbours, and to about 0.03 electron. A positive imbalance makes Vzz more positive, but uneven p orbitals, which aren't counted, often outweigh it.", "At Ba1, Ba2 and Ag, a coarser mesh of k-points may change the gradient by up to a quarter, or by 0.04 × 10²¹ V/m² where it is small.", "The remaining notes are on the crystal's structure and ground state.", "Another structure of this formula, one from OQMD in space group Pmc2_1, lies 6 meV per atom below the crystal."]}, "run_times": {"this_property": ["r²SCAN single point with electric field gradients, 2 runs (4 atoms): 26 s (2,880 k-points) and 77 s (7,344 k-points) on 16 vCPUs (Intel Xeon).", "r²SCAN single point (4 atoms, 1,512 k-points): 51 s on 4 vCPUs (AMD EPYC).", "Together these used 31 vCPU-minutes."]}}